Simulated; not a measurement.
{"formula": "RaIn2F8", "space_group": "C2/m", "property": "relaxed structure and formation energy", "method": {"name": "r²SCAN", "program": "dft", "known_error": "On oxides and halides in our tests, it missed measured formation enthalpies by 0.07 eV per atom and volumes by 1% on average."}, "notes": ["A learned potential took the relaxation's first steps, and DFT finished it. No distortion of lower symmetry was looked for, except any that an order of spins or orbitals brings, so the crystal may be unstable against one.", "The values with spin–orbit coupling rest on a further run, with no atom moved. All the others leave it out.", "The hull is built from a list of measured and predicted phases of these elements, in the same method. Most of those were relaxed by a learned potential and then loosely by DFT, which in a few left the potential's cell as it was.", "A label such as F1 counts that element's sites, in the structure's order.", "The formation energy is relative to bcc Ra, tetragonal In and F₂ molecules.", "Our list of phases has no other structure of this formula, so none was compared.", "Nearly all the compounds of Ra from which the hull is built are copies of like elements' compounds, so a missing competing phase is likelier than usual.", "Radium has no stable isotope, so this crystal is radioactive.", "The gap of a halide in r²SCAN is typically 25 to 35% too narrow, by our tests."], "structure": {"cell": {"a": 6.756, "b": 10.429, "c": 4.202, "beta": 97.73}, "sites": [["Ra", "2a", 0, 0, 0], ["In", "4h", 0, 0.3268, 0.5], ["F", "4g", 0, 0.2696, 0], ["F", "4i", 0.4031, 0, 0.234], ["F", "8j", 0.1883, 0.1439, 0.5557]], "relaxed_in": "r²SCAN", "before_relaxation": {"source": "a guess, made by putting other elements into another crystal's structure, with its cell estimated from like compounds, by learned potentials and a fit to DFT's volumes", "space_group": "C2/m", "cell": {"a": 6.788, "b": 10.403, "c": 4.203, "beta": 98.37}, "sites": [["Ra", "2a", 0, 0, 0], ["In", "4h", 0, 0.3273, 0.5], ["F", "4g", 0, 0.2705, 0], ["F", "4i", 0.4022, 0, 0.2329], ["F", "8j", 0.1889, 0.1442, 0.5584]]}}, "values": {"formation_energy_eV_per_atom": -3.191, "energy_above_hull_meV_per_atom": 2, "cohesive_energy_eV_per_atom": 4.4, "band_gap_eV": 4.49, "gap_is_direct": true, "least_direct_gap_eV": 4.49, "density_g_per_cm3": 6.88, "volume_Å3_per_atom": 13.34, "magnetic_order": "none", "formation_energy_with_spin_orbit_eV_per_atom": -3.187, "band_gap_with_spin_orbit_eV": 4.5, "least_direct_gap_with_spin_orbit_eV": 4.5, "dimensions_of_bonding": 3, "is_polar": false, "nearest_neighbours_Å": {"In–F": 2.17, "Ra–F": 2.77}, "neighbours": {"Ra": "12 F at 2.77 to 2.92 Å [RaF₁₂ cuboctahedron]", "In": "8 F (2 at 2.17, 4 at 2.18 and 2 at 2.29 Å)", "F1": "2 In at 2.18 Å (148° apart) and 1 Ra at 2.81 Å", "F2": "2 In at 2.18 Å (112° apart) and 1 Ra at 2.77 Å", "F3": "2 In at 2.17 and 2.29 Å (114° apart) and 2 Ra at 2.83 and 2.92 Å"}, "shortest_distances_of_other_pairs_Å": {"In–In": 3.61}, "lowest_mixture_of_other_formulas": [{"formula": "Ra3In2F12", "space_group": "P4/mbm", "share_of_atoms": 0.515, "formation_energy_eV_per_atom": -3.559, "structure_is_by_analogy": true}, {"formula": "InF3", "space_group": "R-3c", "share_of_atoms": 0.485, "formation_energy_eV_per_atom": -2.804, "structure_is_from": "the Materials Project"}], "energy_above_that_mixture_meV_per_atom": 2}, "notes_on_the_results": {"notes": ["Through its 12 F, Ra shares faces with 2 Ra and 4 In, edges with 4 In, and corners with 4 In. Through its 8 F, In shares faces with 2 Ra, edges with 2 Ra and 3 In, and corners with 2 Ra and 2 In.", "The relaxed crystal is itself among the listed phases, one built by analogy with a form of BaIn₂F₈.", "No moments survive from a start with parallel spins.", "The band gap is direct, at Γ."]}, "run_times": {"relaxation_and_ground_state": ["The learned potential PET-MAD, first guess at the structure, which DFT may not use (11 atoms): 12 s on 4 vCPUs (AMD EPYC).", "r²SCAN single point, 3 runs (11 atoms): from 4 s (45 k-points) to 15 s (288 k-points) on 4 vCPUs (AMD EPYC), summing to 32 s.", "r²SCAN relaxation (11 atoms, 72 k-points, 6 steps): 23 s on 4 vCPUs (AMD EPYC).", "r²SCAN single point with band energies (11 atoms, 72 k-points, bands at 129 k-points): 13 s on 16 vCPUs (Intel Xeon).", "r²SCAN single point with band energies (11 atoms, 72 k-points, bands at 5 k-points): 5 s on 4 vCPUs (AMD EPYC).", "r²SCAN+SOC single point with band energies (11 atoms, 45 k-points, bands at 10 k-points): 13 s on 16 vCPUs (AMD EPYC).", "Together these used 12 vCPU-minutes."]}}